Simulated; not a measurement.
{"formula": "KInF4", "space_group": "Pnma", "property": "refractive index and optical absorption", "method": {"name": "r²SCAN by independent particles, moved to HSE06's gap, without excitons, local fields, phonons or spin–orbit coupling", "program": "dft", "known_error": "In our tests on 54 crystals with direct gaps over 1.2 eV, it missed the refractive index measured below the gap by 3% on average, while Abbe numbers were about a quarter too high, and absorption near the edge was often only half the measured."}, "notes": ["The onsets rest on HSE06's gap, which is too narrow in such halides, and leave out excitons, which lower a real edge and so take back part of that error. In our tests on five, that gap lay from 1.5 eV under the measured edge of absorption to 0.3 above it.", "The remaining notes are on the crystal's structure and ground state.", "The gap of a halide in r²SCAN is typically 25 to 35% too narrow, by our tests."], "values": {"refractive_index_at_long_wavelengths": 1.42, "electronic_permittivity": 2.02, "refractive_index_at_589_nm": 1.43, "refractive_index_at_589_nm_by_polarisation": {"along a": 1.44, "along b": 1.42, "along c": 1.42}, "birefringence_at_long_wavelengths": 0.017, "birefringence_at_589_nm": 0.018, "abbe_number": 80, "onset_of_direct_absorption_at_1_per_μm_eV": 6.99, "onset_above_band_gap_eV": 0.24, "onset_of_direct_absorption_at_10_per_μm_eV": 7.78, "direct_absorption_at_589_nm_per_μm": 0, "efficiency_of_an_ideal_solar_cell_0.5_μm_thick_by_direct_absorption_percent": 0.0}, "structure": {"cell": {"a": 12.473, "b": 7.926, "c": 8.183}, "sites": [["K", "4c", 0.0097, 0.25, 0.1225], ["K", "4c", 0.0304, 0.25, 0.6256], ["In", "8d", 0.2459, 0.5013, 0.373], ["F", "4c", 0.2902, 0.25, 0.3186], ["F", "4c", 0.303, 0.25, 0.9256], ["F", "8d", 0.0879, 0.055, 0.3593], ["F", "8d", 0.0964, 0.0578, 0.89], ["F", "8d", 0.242, 0.0627, 0.6231]], "relaxed_in": "r²SCAN", "starting_structure": "a calculated one from the Materials Cloud three-dimensional crystals database, as copied in the data set Massive Atomic Diversity"}, "ground_state": {"method": "r²SCAN", "program": "dft", "energy_above_hull_meV_per_atom": 1, "magnetic_order": "none"}, "notes_on_the_results": {"notes": ["Every transition is moved up by 1.29 eV, which makes the least direct gap 6.76 eV, as in HSE06. That is also its band gap, to within 0.02 eV.", "The transition across r²SCAN's least direct gap, at Γ, is forbidden or nearly so: its Kane energy 2|p|²/m is under 0.01 eV. The first transition at that point whose mean Kane energy is 1 eV or more lies 0.67 eV higher.", "Some polarisation reaches 1 per μm at 6.89 eV, and at 7.34 eV all of them do, a spread of 0.45 eV. By axis, it is first reached at 7.34 eV along a, 6.89 eV along b and 7.04 eV along c.", "Up to 14 eV, the mean ε₂, smoothed by 0.1 eV, has peaks of 0.97 at 8.7 eV and 1.5 at 13.4 eV."]}, "run_times": {"this_property": ["HSE06 single point with band energies (48 atoms, 8 k-points, bands at 4 k-points): 41 s on 32 vCPUs (AMD EPYC).", "r²SCAN single point with independent-particle optics (48 atoms, 24 k-points, 12-point k-mesh for the optics, 362 bands, k·p interpolation between the k-points): 55 s on 16 vCPUs (AMD EPYC).", "r²SCAN single point with independent-particle optics (48 atoms, 24 k-points, 1 k-point for the optics, 99 empty bands): 33 s on 16 vCPUs (AMD EPYC).", "Together these used 45 vCPU-minutes."]}}